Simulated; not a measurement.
{"formula": "Ti2Ir9Zn", "space_group": "P4/mmm", "property": "optical response and colour of a metal", "method": {"name": "r²SCAN", "program": "dft", "known_error": "In our tests on 21 metals, its reflectance near 633 nm missed the measured one by 4 percentage points in the median, but by 19 to 28 in copper, TiN and AuAl₂, and in an earlier test by 38 in VN."}, "notes": ["The spectrum is that of independent particles, without local fields or spin–orbit coupling. The free electrons' damping isn't calculated, but taken as 0.1 eV. The transitions between bands are smeared by 0.1 eV, and their lifetimes, which would smooth peaks and dips, are left out.", "A reflectance is a flat surface's at normal incidence, and the colour is that of its mirror reflection in daylight. They and ε are means over polarisations. The film is free-standing and has that mean ε, and the sunlight is AM1.5G. The sphere is far smaller than the wavelength, and a value for a range is a mean over photon energy. The dip is the lowest clear local minimum from 390 to 750 nm, and its place is only rough.", "The lowest plasmon is taken as the first energy at which ε₁ rises through zero with an ε₂ under 2, or under 5 if that zero is sharp."], "values": {"unscreened_plasma_energy_of_free_electrons_eV": 5.2, "least_unscreened_plasma_energy_over_polarisations_eV": 4.54, "polarisation_of_plasmon_and_onset": "across c", "lowest_plasmon_eV": null, "interband_onset_eV": null, "reflectance_percent": {"450 nm": 66, "550 nm": 63, "633 nm": 59, "650 nm": 58}, "permittivity_at_633_nm": {"ε1": 7.5, "ε2": 33}, "dip_in_reflectance": {"wavelength_nm": 690, "reflectance_percent": 57}, "interband_ε2": {"0.5 eV": 84, "0.75 eV": 60, "1 eV": 53, "1.25 eV": 50, "1.5 eV": 34, "2 eV": 34, "3 eV": 29, "5 eV": 8.1}, "colour_CIELAB": {"L*": 83, "a*": -1, "b*": -3, "C*": 3}, "sunlight_absorbed_by_an_opaque_piece_percent": 33, "daylight_through_a_10_nm_film_percent": 10, "width_of_hyperbolic_range_eV": 0.0, "absorption_of_a_small_sphere_in_water_um2_per_um3": {"400 to 700 nm": 7.5, "700 to 1350 nm": 3.6}, "mean_interband_ε2_from_800_to_2500_nm": 54}, "structure": {"cell": {"a": 3.851, "c": 11.512}, "sites": [["Ti", "2g", 0, 0, 0.3297], ["Ir", "1c", 0.5, 0.5, 0], ["Ir", "2e", 0, 0.5, 0.5], ["Ir", "2h", 0.5, 0.5, 0.3344], ["Ir", "4i", 0, 0.5, 0.1676], ["Zn", "1a", 0, 0, 0]], "relaxed_in": "r²SCAN", "starting_structure": "a calculated one from the Alexandria database"}, "ground_state": {"method": "r²SCAN", "program": "dft", "energy_above_hull_meV_per_atom": 55, "magnetic_order": "none"}, "notes_on_the_results": {"notes": ["The free electrons' plasma energy is 5.20 eV (5.5 across c and 4.5 along c). The plasmon is given for light polarised across c, where the crystal conducts best. That polarisation's ε₁ first rises through zero at 1.72 eV, but with an ε₂ of 26 that is too damped to count as a plasmon. That polarisation has no plasmon up to 24 eV.", "Up to 8 eV, the mean ε₂ of the transitions between bands has a local peak of 39 at 2.2 eV. For light polarised across c, the ε₂ of the transitions between bands is already over 1 at 0.3 eV, the lowest energy that is looked at, so no onset is given.", "The absorption of a small sphere of it in water has no strong, clear peak between 0.5 and 5 eV, but rises to 56 μm² per μm³ by 5 eV. The sphere's plasmon needs ε₁ near −3.5 and a small ε₂."]}, "run_times": {"this_property": ["r²SCAN single point with independent-particle optics (12 atoms, 384 k-points, 192-point k-mesh for the optics, 206 bands, k·p interpolation between the k-points): 4.5 min on 4 vCPUs (Intel Xeon)."]}}